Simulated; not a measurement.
{"formula": "CaCoPoO5", "space_group": "C2/c", "property": "magnetic ordering temperature, exchange couplings and magnons", "method": {"name": "r²SCAN+U (U = 2.3 eV on Co) fit to collinear orders' energies, with a classical Monte Carlo", "program": "The DFT code and UppASD 6.0.2", "known_error": "On oxides and fluorides with a U it was mostly too low, and came within a quarter of the measured ordering temperature for 7 of 9 in our first test but only 1 of 11 in a second, where it gave 0.1 to 2 times the measured one, and it was far too high for a ferromagnetic iodide."}, "notes": ["The couplings are from the energies of collinear orders, with the relaxed crystal held. 19 runs were made, in cells of up to 32 atoms. The k-meshes have 48 to 100 points.", "The magnons are from linear spin-wave theory without anisotropy.", "The Curie–Weiss temperature is much rougher than an ordering temperature, and can have the wrong sign where couplings compete.", "A coupling's neighbours are the number of such pairs that an atom of its first site has, on average.", "With the same couplings, quantum spins S would have mean-field and Curie–Weiss temperatures (S + 1)/S times as large as these classical ones.", "With a U the couplings and magnons may still be too strong. Classical spins order too low, which can hide that in the temperature.", "The values leave out spin–orbit coupling.", "The remaining notes are on the crystal's structure and ground state.", "Nearly all the compounds of Po from which the hull is built are copies of like elements' compounds, so a missing competing phase is likelier than usual.", "Without spin–orbit coupling, the gap in r²SCAN+U of a compound of Pb, Bi or Po can be far wider than the real one, as it is in PbTe and Bi₂Te₃.", "r²SCAN+U can choose the wrong magnetic order, or give one to a crystal that really has none."], "caution": "Some of these results are doubtful; see the notes after them.", "structure": {"cell": {"a": 6.837, "b": 9.443, "c": 7.652, "beta": 114.64}, "sites": [["Ca", "4e", 0, 0.3377, 0.25], ["Co", "4e", 0, 0.688, 0.25], ["Po", "4a", 0, 0, 0], ["O", "4e", 0, 0.0876, 0.25], ["O", "8f", 0.1146, 0.1973, 0.6075], ["O", "8f", 0.1856, 0.4511, 0.9243]], "relaxed_in": "r²SCAN+U (U = 2.3 eV on Co)", "starting_structure": "a guess, made by putting other elements into another crystal's structure, with its cell estimated from like compounds, by learned potentials and a fit to DFT's volumes"}, "values": {"neel_temperature_K": 42, "mean_field_temperature_K": 55, "curie_weiss_temperature_K": -29, "model_keeps_the_order": true, "magnon_bandwidth_meV": 12, "fastest_magnon_speed_km_per_s": 4.7, "slowest_magnon_speed_km_per_s": 2.9, "mean_spins_with_what_they_induce_μB": {"Co": 3.0}, "chief_couplings": [{"pair": "Co–Co", "distance_Å": 4.1, "neighbours": 2, "spins": "opposed", "J_meV": -1.33}, {"pair": "Co–Co", "distance_Å": 5.83, "neighbours": 4, "spins": "opposed", "J_meV": -1.76}, {"pair": "Co–Co", "distance_Å": 6.21, "neighbours": 2, "spins": "opposed", "J_meV": -0.55}, {"pair": "Co–Co", "distance_Å": 7.03, "neighbours": 2, "spins": "parallel", "J_meV": 1.71}]}, "ground_state": {"method": "r²SCAN+U", "program": "dft", "energy_above_hull_meV_per_atom": 106, "magnetic_order": "antiferromagnetic"}, "notes_on_the_results": {"notes": ["They are fitted to E = −Σ J e·e over pairs of unit vectors, so a positive J favours parallel spins. There are 7 couplings, out to 7.7 Å, which take in those of longer bonds. Of the couplings, 3 are too small to tell from none, and taken as none. The fit has no separate term for one bond within that reach, at 7.22 Å, so its coupling is either missing or taken in by others. The fit misses the energies by 0.36 meV per spin, where those energies span 11 meV per spin. So large a misfit could hide weak couplings that matter, so the results are rough.", "All of one atom's couplings add up to: Co +14.2 meV. In such a sum each counts as positive where it favours this order. In the model, parallel spins lie 11 meV per spin above this order, with the structure held.", "In the model this order is stable against every small turn, so no spiral, canting or other order lies lower.", "The remaining notes are on the crystal's structure and ground state.", "The ground state's band edges weren't searched for again with spin–orbit coupling, so its gap with that may be too wide."]}, "run_times": {"this_property": ["r²SCAN+U single point, 19 runs (spin-polarised): from 36 s (16 atoms, 100 k-points) to 4.2 min (32 atoms, 60 k-points) on 16 vCPUs (Intel Xeon), summing to 38 min.", "UppASD, classical Heisenberg Monte Carlo temperature scan with the model's ground state and spin waves (4 spins and 20 couplings per cell, supercells of some thousands of spins): 13 s on 16 vCPUs (Intel Xeon).", "Together these used 10 vCPU-hours."]}}